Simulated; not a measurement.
{"formula": "Nd(HCO2)3", "space_group": "R3m", "property": "piezoelectric response", "method": {"name": "r²SCAN, from the Berry phases and stresses of strained cells, the Born charges and the vibrations at Γ, at 0 K", "program": "our DFT code", "known_error": "In our tests of r²SCAN on three crystals like wurtzite, d₃₃ was 2 to 20% from the measured one, and a soft crystal's coefficients, or those whose electrons' and atoms' parts largely cancel, can be much further off; none of those tests used our PAW files with 4f in the core."}, "notes": ["The H nuclei's zero-point motion is left out, and can change the response greatly where a hydrogen bond is short or a group of atoms turns easily.", "The coefficients are the independent ones of one domain, in Voigt's notation, with x along a and y in the plane of a and b. e is for a held strain, and d for a free crystal. Both change sign in the inverted crystal.", "The remaining notes are on the crystal's structure and ground state.", "Nd is calculated as trivalent, with its 4f electrons held in the core, so their moment and levels are left out. Its PAW file is pslibrary's, regenerated with an added f projector that was set by agreement with VASP.", "The gap in r²SCAN is usually too narrow, but the 4f levels that are left out, above all Pr's and Tb's, can really lie inside a wide gap, and make the real one narrower still."], "values": {"largest_longitudinal_e_C_per_m2": 0.36, "largest_longitudinal_d_pC_per_N": 5.7, "largest_shear_d_pC_per_N": 11.0, "size_of_hydrostatic_d_pC_per_N": 2.4, "largest_longitudinal_g_mV_m_per_N": 89.3, "largest_thickness_coupling_k2_percent": 2.0, "largest_shear_thickness_coupling_k2_percent": 4.2, "largest_clamped_film_e31f_C_per_m2": 0.38, "largest_harvesting_figure_GPa": 2.2, "e_C_per_m2": {"e15": -0.16, "e22": 0.2, "e31": -0.09, "e33": -0.36}, "d_pC_per_N": {"d15": -7.3, "d22": 4.1, "d31": 0.4, "d33": -3.1}, "elastic_constants_GPa": {"C11": 135, "C12": 70.5, "C13": 53.6, "C33": 129, "C44": 32.9, "C14": -9.5}}, "structure": {"cell": {"a": 10.588, "c": 4.082}, "sites": [["Nd", "3a", 0, 0, 0], ["H", "9b", 0.1613, 0.8387, 0.4634], ["C", "9b", 0.1802, 0.8198, 0.2082], ["O", "9b", 0.1339, 0.8661, 0.983], ["O", "9b", 0.2485, 0.7515, 0.1628]], "relaxed_in": "r²SCAN", "starting_structure": "a measured one from the Crystallography Open Database"}, "ground_state": {"method": "r²SCAN", "program": "our DFT code", "energy_above_hull_meV_per_atom": 122, "magnetic_order_without_4f_moments": "none"}, "notes_on_the_results": {"notes": ["The longitudinal e is largest in size along c, at −0.36 C/m². Of that, +0.08 comes from the electrons with the atoms held, and −0.44 from the atoms' shifts.", "A plate's most nearly longitudinal thickness vibration has a coupling k² of up to 2.0%, with the plate's normal along c. Along it, the static permittivity with the cell held is 5.7, and the stiffness against stretching is 129 GPa. A shear thickness vibration's k² is up to 4.2%, with the normal along a. Its motion is along (x, y, z) = (0.00, 0.71, 0.70), with an e of 0.26 C/m² in size and a stiffness at zero field of 23.2 GPa. The static permittivity along that normal is 7.3.", "In a film that its substrate holds in the plane, the transverse coefficient e₃₁,f, which is the charge on its faces for a stretch in the plane, is up to 0.38 C/m² in size, with the film's normal along (x, y, z) = (0.00, −1.00, 0.07). With that normal, e₃₁,f is +0.38 C/m² for a stretch along (x, y, z) = (1.00, 0.00, 0.00), against +0.11 for one across that. Of the +0.38, −0.42 comes from the electrons with the atoms held, and +0.80 from the atoms' shifts, to which the vibration at 232 cm⁻¹ (51% O, 26% Nd and 14% C, by kinetic energy) gives +0.56. The harvesting figure e₃₁,f²/ε is up to 2.2 GPa, with the normal along (x, y, z) = (0.00, −1.00, 0.08), where the film's relative permittivity is 7.4.", "In size, the largest longitudinal d is 5.7 pC/N, along (x, y, z) = (0.00, −0.90, 0.43). The largest voltage coefficient g of a plate with electrodes on its faces, which is d over the free crystal's permittivity, both along its normal, is 89.3 mV m/N, along (x, y, z) = (0.00, −0.86, 0.51). The largest shear coefficient of any cut is 11.0 pC/N in size, with the field along a, and the shear in a plane that contains the field. The hydrostatic coefficient, which is the polarisation that an equal pressure on all sides gives, is 2.4 pC/N in size. For a field along the polar axis, in whichever sense gives the larger result, the least of the three principal strain coefficients is −0.4 pC/N. That is no further from zero than its error of 0.8 pC/N, so its sign isn't settled."]}, "run_times": {"this_property": ["Our DFT code, r²SCAN DFPT Γ-point phonons, permittivity and Born charges with their ground state (13 atoms, 112 k-points): 5.6 min on 4 vCPUs (Intel Xeon 6975P-C).", "Our DFT code, r²SCAN single point with Berry-phase polarisation, 5 runs (13 atoms, 6×6×6 k-mesh): 15 to 33 s each on 4 vCPUs, summing to 2.2 min.", "Together these used 31 vCPU-minutes."]}}